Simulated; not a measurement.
{"formula": "Mg6Se5S", "space_group": "C2/m", "property": "point defect", "of": {"defect": "interstitial Mg"}, "method": {"name": "HSE06 supercell at one k-point, with the atoms held where r²SCAN left them after a search in PBEsol, and corrected for its size", "program": "VASP 6.6.1, with our DFT code for the band gap and the permittivities, and pydefect 0.10.1 for the correction", "known_error": "This sort of defect wasn't checked systematically, but donors' levels deeper than 0.1 eV were 0.3 eV from measured ones on average, and anion vacancies' 0.5 eV."}, "notes": ["Charges from +2 to −2 were calculated, in a supercell of 48 atoms whose images lie 10.2 Å apart. There, at one mean-value k-point, away from Γ, VASP relaxed twelve defect structures with PBEsol, and then, with r²SCAN, the best at each charge that the defect held. A relaxation stops, often at its first step in the second functional, once it is predicted to gain under 4 meV more in the first or 8 meV in the second, and that gain is counted. One that runs out of steps may have up to 50 meV left. The size correction (after Kumagai and Oba) uses a static permittivity of 17.1 to 17.2 by axis.", "Only its likeliest places were calculated, so a lower one may have been missed. Only the nearest neighbours are listed, so longer bonds may be left out.", "The remaining notes are on the crystal's structure and ground state.", "The gap in r²SCAN is typically 20 to 30% too narrow, by our tests."], "caution": "Some of these results are doubtful; see the notes after them.", "structure": {"cell": {"a": 6.65, "b": 11.519, "c": 6.648, "beta": 109.47}, "sites": [["Mg", "4i", 0.2573, 0, 0.7463], ["Mg", "8j", 0.2447, 0.3375, 0.7469], ["Se", "2a", 0, 0, 0], ["Se", "4g", 0, 0.3331, 0], ["Se", "4h", 0, 0.1669, 0.5], ["S", "2d", 0, 0.5, 0.5]], "relaxed_in": "r²SCAN", "starting_structure": "a calculated one from the Alexandria database"}, "values": {"host_band_gap_eV": 2.78, "stable_charges": [2, 1, 0], "further_charges_may_be_stable": true, "transition_levels": [{"charges": "+2/+1", "above_valence_band_eV": 2.53, "below_conduction_band_eV": 0.25}, {"charges": "+1/0", "above_valence_band_eV": null, "below_conduction_band_eV": null}]}, "ground_state": {"method": "r²SCAN", "program": "our DFT code", "energy_above_hull_meV_per_atom": 16, "magnetic_order": "none"}, "notes_on_the_results": {"notes": ["VASP then ran HSE06 on four of the defect's structures and on the perfect cell, with the atoms held. Those are the states that were stable in r²SCAN or might become so, and the hybrid hasn't tested any other charge. The valence-band top is the perfect cell's highest level, moved by r²SCAN's step from its k-point to the true top, and the gap of 2.8 eV is HSE06's by our DFT code.", "As the Fermi level rises through the gap, the defect's charge goes from +2 to +1, then 0. (+2/+1) lies 2.53 eV above the valence-band top and 0.25 eV below the conduction-band bottom. (+1/0) isn't settled: at a charge of 0, a further electron may well be held like the one before it, but this method can't show by how much. It isn't known whether the defect can turn negative.", "Counting from the valence-band top, the study from r²SCAN's energies, in the same gap, has (+2/+1) at 2.61 eV; (+1/0) not settled.", "At a charge of +2, it has 4 Se at 2.40 Å and 4 Mg at 2.84 to 2.87 Å. At a charge of +1, with one unpaired electron and 45% of the atoms' spin on two Mg, it has 4 Se at 2.44 to 2.62 Å and 4 Mg at 2.70 to 2.92 Å, and one Mg atom has moved 0.7 Å away from it.", "These further numbers aren't settled. Another state at a charge of 0 isn't counted, since some of the charge is in a band. If it is counted, then by HSE06's own states, at +2, +1 and 0, (+1/0) lies 0.27 eV inside the conduction band. The energy of so spread an electron depends on the cell. At its one k-point, the perfect crystal's lowest empty level lies 0.62 eV above the conduction-band bottom, and the electron gains up to 0.14 eV by exchange with itself.", "HSE06 often makes so wide a gap too narrow, by a few tenths of an eV or, in the widest, by over 2 eV, so levels may lie further from one edge or both than is given, and one just inside the true gap may be missed."]}, "run_times": {"this_property": ["Our DFT code, r²SCAN single point (12 atoms, 36 k-points): 6 s on 4 vCPUs (AMD EPYC).", "Our DFT code, HSE06 single point with band energies (12 atoms, 36 k-points, bands at 2 k-points): 66 s on 16 vCPUs (AMD EPYC).", "Our DFT code, r²SCAN single point with band energies (12 atoms, 100 k-points, bands at 4 k-points): 13 s on 4 vCPUs (AMD EPYC).", "Our DFT code, r²SCAN DFPT Γ-point phonons, permittivity and Born charges with their ground state (12 atoms, 4×4×4 k-mesh, further k-points of its own for the field's response): 51 s on 16 vCPUs (AMD EPYC).", "pydefect, finite-size charge corrections, 13 runs: 2 to 3 s each on 4 vCPUs, summing to 27 s.", "Its runs, timed or not, include those on the perfect crystal, and the semilocal search for the defect's structures."]}}